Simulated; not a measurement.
{"formula": "ZrFe4Pd", "space_group": "F-43m", "property": "electric field gradients and quadrupole couplings", "method": {"name": "r²SCAN", "program": "dft", "known_error": "In our tests on 74 crystals, none a known magnet or with a U, 83 quadrupole couplings lay typically 10% from the measured ones, but small ones can be far off, and in four salts with nearly degenerate d orbitals Fe's Mössbauer splittings were mostly 1.6 to 3 times too large."}, "notes": ["The gradients are for atoms at rest. Vzz is the tensor's principal value of largest size.", "The gradients are those of the magnetic state, whose order, uneven filling of the orbitals or slight distortion can give a site a gradient or an asymmetry that the structure's symmetry forbids. Where it makes a site's atoms differ, the largest is given.", "The remaining notes are on the crystal's structure and ground state.", "r²SCAN puts the magnetic metals Cr, Fe and Co too low in energy beside many of their compounds, so one that has been made can seem unstable, most of all where that element is among its competing phases.", "r²SCAN can give a metal moments that are too large, or that the real one lacks, and can choose the wrong order."], "structure": {"cell": {"a": 6.932}, "sites": [["Zr", "4a", 0, 0, 0], ["Fe", "16e", 0.625, 0.625, 0.625], ["Pd", "4c", 0.25, 0.25, 0.25]], "relaxed_in": "r²SCAN", "starting_structure": "a calculated one from the Alexandria database"}, "values": {"sites": {"Zr": {"Vzz_1e21_V_per_m2": 0.0}, "Fe": {"Vzz_1e21_V_per_m2": -5.79, "asymmetry": 0.0, "Vzz_axis": "along ⟨111⟩"}, "Pd": {"Vzz_1e21_V_per_m2": 0.0}}}, "ground_state": {"method": "r²SCAN", "program": "dft", "energy_above_hull_meV_per_atom": 102, "magnetic_order": "ferrimagnetic"}, "notes_on_the_results": {"notes": ["Among the atoms of Fe, Vzz lies along 4 different directions.", "By Löwdin's projections, Fe's d orbitals hold 6.75 electrons, and dxy + dx²−y² − (dxz + dyz)/2 − dz² is −0.07, with z along the axis of Vzz. These counts move charge from anions to cations, so they compare only between sites with like neighbours, and to about 0.03 electron. A positive imbalance makes Vzz more positive, but uneven p orbitals, which aren't counted, often outweigh it."]}, "run_times": {"this_property": ["r²SCAN single point with electric field gradients (6 atoms, 17×17×17 k-mesh, spin-polarised): 15 s on 16 vCPUs (AMD EPYC).", "r²SCAN single point with electric field gradients (6 atoms, 13×13×13 k-mesh, spin-polarised): 86 s on 4 vCPUs (Intel Xeon).", "r²SCAN single point (6 atoms, 1,024 k-points, spin-polarised): 64 s on 4 vCPUs (Intel Xeon).", "Together these used 14 vCPU-minutes."]}}